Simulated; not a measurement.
{"material": "amorphous Al₇₅Hf₁₅Sr₁₀ oxide", "nominal_atomic_percent": {"Al": 29.7, "Hf": 5.94, "O": 60.4, "Sr": 3.96}, "how_its_cells_were_made": "The learned potential PET-MAD-S 1.6 cooled 6 melts of about 101 atoms (starting temperature 3100 to 3600 K) at 68 to 80 K/ps, with its pressure corrected to DFT's, to 45% of their starting temperature, and then to 300 K in a few ps. VASP, in r²SCAN+rVV10 without spin, then relaxed each glass's atoms and volume at 0 K. Springs kept the hot anions from pairing. So fast a quench leaves more disorder than a real glass has, and the composition may really crystallise or unmix.", "cell": "Number 4 of 6. One cell's values scatter about the glass's.", "atoms_in_the_cell": {"Al": 30, "Hf": 6, "O": 61, "Sr": 4}, "structure": {"method": "A learned potential's quench, last relaxed in r²SCAN+rVV10 by our DFT code.", "cubic_cell_side_angstrom": 10.668, "positions_angstrom": {"Al": [[10.3, 2.65, 7.26], [9.5, 3.27, 1.62], [0.05, 8.25, 9.75], [0.66, 0.24, 5.35], [5.3, 7.89, 7.23], [1.18, 6.53, 7.5], [9.79, 9.14, 7.38], [2.46, 9.28, 3.47], [10.3, 10.04, 2.67], [2.77, 9.12, 6.39], [3.89, 3.11, 3.14], [5.26, 8.24, 4.43], [2.15, 10.39, 0.41], [7.5, 8.89, 6.01], [7.22, 0.09, 7.93], [10.66, 4.97, 4.67], [6.88, 1.85, 3.02], [6.32, 7.55, 10.13], [1.3, 1.47, 2.54], [1.18, 2.19, 10.52], [4.9, 2.34, 7.76], [8.64, 6.01, 0.16], [10.11, 7.77, 5.0], [0.11, 4.42, 9.64], [8.35, 9.97, 10.47], [3.09, 4.72, 0.34], [2.79, 0.85, 8.31], [3.59, 5.4, 8.21], [2.23, 6.59, 4.89], [7.19, 2.77, 6.24]], "Hf": [[4.68, 6.23, 2.36], [7.53, 9.04, 2.56], [2.21, 3.27, 5.68], [7.98, 5.0, 3.35], [3.36, 7.83, 10.29], [5.45, 5.18, 5.49]], "O": [[1.47, 4.04, 0.1], [0.03, 0.75, 3.75], [4.15, 9.21, 3.35], [2.31, 10.24, 5.0], [7.35, 0.45, 9.63], [0.12, 9.33, 5.85], [0.15, 3.69, 5.85], [6.76, 9.48, 4.51], [2.8, 6.4, 1.07], [2.47, 7.42, 6.43], [10.01, 4.18, 3.06], [2.45, 6.59, 8.91], [4.21, 1.55, 9.14], [1.43, 10.14, 2.22], [5.72, 3.7, 6.97], [1.5, 7.82, 3.76], [2.41, 1.49, 1.1], [2.82, 9.87, 7.89], [1.45, 8.77, 10.61], [4.08, 3.76, 4.81], [1.58, 0.71, 9.63], [8.11, 6.2, 1.79], [0.21, 2.78, 8.98], [9.4, 6.23, 4.19], [4.98, 7.96, 9.01], [0.35, 8.01, 8.06], [8.57, 10.37, 6.83], [8.88, 7.86, 6.36], [0.01, 2.02, 1.3], [6.6, 9.11, 7.53], [7.04, 1.94, 4.72], [6.22, 1.3, 7.13], [10.64, 5.4, 8.27], [9.43, 4.36, 0.17], [7.15, 8.78, 0.43], [4.03, 6.62, 4.33], [9.43, 9.38, 9.23], [8.6, 2.91, 7.26], [2.47, 4.74, 7.0], [4.02, 4.46, 9.58], [3.87, 4.29, 1.86], [7.85, 3.12, 2.23], [6.34, 7.26, 5.7], [2.34, 2.3, 3.7], [1.72, 5.02, 4.18], [7.5, 6.39, 9.57], [9.32, 9.94, 1.27], [6.12, 7.62, 2.93], [5.11, 6.92, 0.55], [9.42, 8.78, 3.55], [7.08, 0.27, 2.26], [10.12, 6.91, 10.66], [3.36, 1.94, 6.84], [5.94, 5.02, 3.35], [3.74, 9.67, 0.36], [7.42, 4.56, 5.36], [4.82, 6.13, 7.22], [0.8, 1.45, 6.59], [4.49, 8.93, 5.98], [5.12, 1.95, 2.78], [0.43, 6.42, 5.8]], "Sr": [[8.4, 5.64, 7.37], [0.55, 6.33, 2.02], [5.27, 0.79, 0.49], [4.89, 0.58, 4.96]]}}, "density": {"method": "The volume that VASP's r²SCAN+rVV10 gave after the learned potential's quench.", "known_error": "It was 4% from the measured density (root mean square) in 45 oxide glasses and dense films.", "g_per_cm3": 4.39}, "thermal_conductivity": {"method": "Calculated by the harmonic theory of Allen and Feldman, in r²SCAN+rVV10 without spin, by our plane-wave PAW DFT code. That relaxed the cell's atoms again at its volume, to 0.003 eV/Å, and found its force constants by perturbation theory, at 500 eV and Γ. They were interpolated to 4×4×4 wavevectors, with the long-ranged forces of the Born charges. A mode's diffusivity sums its couplings to the others by the heat flux, and we gave that sum's delta function a Gaussian's standard deviation of 1.4 meV, which is four spacings of the lower half of the modes. The modes have Bose–Einstein statistics, and the structure is frozen at every temperature. Anharmonicity, the long free paths of sound waves, any electrons' heat and a film's interfaces are left out.", "known_error": "It usually reads low, and it failed its check on films. For about 55 bulk oxide glasses at room temperature, it gave a median 0.8 of the measured value, and 0.65 to 1.1 for eight in ten. About a quarter of those were measured as diffusivities, which we multiplied by our own heat capacities. For 19 oxide and nitride films the median was 0.8 too, but that range was 0.5 to 1.6, and it predicted the changes between one laboratory's films no better than assuming none. In–Zn and In–Ga–Zn oxides read 0.45 to 0.75, and no oxide of Hf or Zr could be checked. Other temperatures are nearly unchecked, and the cold values can be much lower still, as Si₃N₄'s was at 100 K.", "at_300_k_w_per_m_k": 1.03, "along_x_y_and_z_at_300_k_w_per_m_k": [1.04, 0.944, 1.11], "by_temperature_w_per_m_k": {"100 K": 0.424, "150 K": 0.645, "200 K": 0.813, "250 K": 0.937, "300 K": 1.03, "400 K": 1.15, "500 K": 1.21, "600 K": 1.25}}, "dielectric_response": {"method": "Perturbation theory in r²SCAN+rVV10 by our DFT code, on a shifted 2×2×2 mesh, with the ions' part from the harmonic modes at Γ. One soft mode can dominate that part in a cell.", "known_error": "These weren't themselves checked against measurements. In 356 oxide cells both constants were a median 2% above those of a method in VASP, whose static constant erred by about 25% against measured oxides. That one was 1.6 to 1.8 times too high for five of nine films with much La or Zr, and only 0.4 to 0.6 of the four highest measured constants, those of Nb₂O₅, SrTa₂O₆, LaLuO₃ and a bismuth borate.", "electronic_dielectric_constant": 3.03, "static_dielectric_constant": 10.1, "mean_born_charges_e": {"Al": 2.73, "Hf": 4.47, "O": -1.95, "Sr": 2.51}}, "run_times": ["r²SCAN+rVV10 relaxation, perturbation theory with a field and Allen–Feldman sums in our DFT code (101 atoms): 515 s on 16 vCPUs (AMD EPYC)."]}